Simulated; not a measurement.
{"material": "amorphous Hf₇₇Ge₉Ta₉Si₅ oxide", "family": "optical oxide films and glasses", "design": {"base": "Hf", "second": "Ta", "second_percent": 9, "third": "Si", "third_percent": 5, "fourth": "Ge", "fourth_percent": 9}, "nominal_atomic_percent": {"Ge": 2.96, "Hf": 25.29, "O": 67.16, "Si": 1.64, "Ta": 2.96}, "method": "The learned potential PET-MAD-S 1.6 cooled 6 melts of about 99 atoms (starting temperature 4000 to 4400 K) at 87 to 97 K/ps, with its pressure corrected to DFT's, to 45% of their starting temperature, and then to 300 K in a few ps. r²SCAN+rVV10 then relaxed each glass's atoms and volume at 0 K. Springs kept the hot anions from pairing. So fast a quench leaves more disorder than a real glass has, and the composition may really crystallise or unmix. VASP then calculated the cells in r²SCAN+rVV10 at one k-point, without spin. A cell counts as relaxed if no force is over 0.15 eV/Å. A learned potential proposes how the ions follow a strain or a field, and directions in which it slides are pinned. That can leave one cell's modulus a fifth too high. The moduli are Voigt's averages, an upper bound. Neighbours are counted within 1.32 times the cation's usual distance to its three nearest anions, and their means are over the cations. The mean bond length averages each kind of bond's median. The formation energy is from the elements' crystals and molecules, whose runs had their own cutoff and k-meshes, with no correction. The electrons' responses are plain r²SCAN's. The spectrum is of independent electrons on a finer mesh, with the empty bands raised by HSE06's shift. Tauc's line is fitted where α is 30,000 to 200,000 per cm, and no gap is given where it ends well below the cells' lowest transitions. The index is at 633 nm, from ε∞ in a finite field, with that spectrum's dispersion.", "check_against_measurements": {"summary": "Against measurements on dense films and bulk glasses of oxides and oxynitrides, this method's mean error, and its root-mean-square error in a change, were: density 1% low and 5% (45 cases); Young's modulus 18% low and 21% (29 cases); index 1% high and 3% (34 cases); dielectric constant κ 3% low and 37% (76 cases); Tauc gap 13% low and 23% (31 cases, and 1 with no value). Over amorphous materials of all sorts, they were 1% high and 2% for 50 bond lengths, and 1% high and 13% for 53 coordination numbers. No formation energy or thermal conductivity was compared.", "properties": {"density": {"bar": "met", "least_change_taken_as_resolved": "12%"}, "Young's modulus": {"bar": "missed, with an error in a change of 21% (23% among films), against a bar of 11% and 64% for predicting no change", "least_change_taken_as_resolved": "26%"}, "refractive index": {"bar": "missed, with an error in a change of 4.1% among films, against a bar of 3.5% and 19% for predicting no change", "least_change_taken_as_resolved": "7%"}, "dielectric constant κ": {"bar": "missed, with an error in a change of 37% (45% among films), against a bar of 15% and 90% for predicting no change", "least_change_taken_as_resolved": "57%"}, "Tauc gap": {"bar": "missed, with an error in a change of 23%, against a bar of 9% and 39% for predicting no change", "least_change_taken_as_resolved": "26%"}, "mean bond length": {"bar": "missed, with an error in a change of 2.7% among films, against a bar of 2% and 22% for predicting no change", "least_change_taken_as_resolved": "4%"}, "mean coordination number": {"bar": "missed, with an error in a change of 13% (15% among films), against a bar of 10% and 69% for predicting no change", "least_change_taken_as_resolved": "17%"}}}, "density_g_per_cm3": {"mean": 8.581, "standard_error": 0.054, "cells": 6}, "youngs_modulus_gpa": {"mean": 126.656, "standard_error": 4.903, "cells": 6}, "refractive_index": {"mean": 2.049, "standard_error": 0.011, "cells": 4}, "static_dielectric_constant": {"mean": 17.393, "standard_error": 0.387, "cells": 4}, "tauc_gap_ev": {"mean": 5.164, "standard_error": 0.074, "cells": 4}, "mean_coordination": {"mean": 6.108, "standard_error": 0.053, "cells": 6}, "mean_bond_length_angstrom": {"mean": 2.062, "standard_error": 0.002, "cells": 6}, "formation_energy_ev_per_atom": {"mean": -3.442, "standard_error": 0.007, "cells": 6}, "reuss_lower_bound_on_youngs_modulus_gpa": 103.878, "neighbours": {"Ge": {"O": {"number": 4.412, "median_distance_angstrom": 1.784}}, "Hf": {"O": {"number": 6.44, "median_distance_angstrom": 2.108}}, "O": {"Ge": {"number": 0.188, "median_distance_angstrom": 1.784}, "Hf": {"number": 2.421, "median_distance_angstrom": 2.108}, "Si": {"number": 0.103, "median_distance_angstrom": 1.643}, "Ta": {"number": 0.273, "median_distance_angstrom": 2.002}}, "Si": {"O": {"number": 4.1, "median_distance_angstrom": 1.643}}, "Ta": {"O": {"number": 6.056, "median_distance_angstrom": 2.002}}}, "spectrum": {"note": "Near and below the gap it includes the defect states that so fast a quench leaves.", "photon_energy_ev": [4.2, 4.7, 5.2, 5.7, 6.2, 6.7, 7.2, 7.7, 8.2], "epsilon_2": [0.0, 0.0, 0.066, 0.334, 1.05, 2.197, 3.421, 4.481, 4.932]}, "notes_on_the_results": {"remarks": ["HSE06's highest filled and lowest empty levels at Γ, which may be a defect's, lie 5.05, 4.88, 4.99, 5.01 eV apart in the cells. It puts the six levels on each side of the gap 1.12 eV further apart, on average, than r²SCAN does.", "Tauc's line is fitted to the cells' mean r²SCAN spectrum of independent electrons, raised by that much, where α is 30,000 to 200,000 cm⁻¹. α first reaches 10,000 cm⁻¹ at 5.30 eV and 100,000 cm⁻¹ at 6.10 eV.", "The cells' own indices are 2.030, 2.045, 2.040, 2.080, and those cells' mean density is 8.566 g/cm³."]}, "run_times": ["melt and quench on the learned potential PET-MAD-S 1.6 (with VASP's single points, to correct its pressure), 6 runs (97 to 101 atoms): 4,997 to 13,358 s each on 4 vCPUs (AMD EPYC, Intel Xeon).", "r²SCAN+rVV10 relaxation in VASP, 6 runs (97 to 101 atoms): 838 to 4,391 s each on 16 vCPUs (AMD EPYC, Intel Xeon).", "r²SCAN response to a field in VASP, 4 runs (97 to 101 atoms): 1,027 to 2,447 s each on 16 vCPUs (AMD EPYC, Intel Xeon).", "r²SCAN+rVV10 force constants in VASP, 4 runs (97 to 101 atoms): 886 to 1,942 s each on 16 vCPUs (AMD EPYC, Intel Xeon).", "r²SCAN+rVV10 elastic constants in VASP, 6 runs (97 to 101 atoms): 1,751 to 4,437 s each on 16 vCPUs (AMD EPYC).", "HSE06 levels in VASP, 4 runs (97 to 101 atoms): 177 to 385 s each on 16 vCPUs (AMD EPYC, Intel Xeon).", "r²SCAN optical spectrum in VASP, 4 runs (97 to 101 atoms): 836 to 1,036 s each on 16 vCPUs (AMD EPYC, Intel Xeon)."]}